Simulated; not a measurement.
{"formula": "ScZrTi2Sb2", "space_group": "I4mm", "property": "Mössbauer parameters", "of": {"nucleus": "121Sb"}, "method": {"name": "r²SCAN", "program": "dft", "known_error": "In our tests its isomer shifts missed 16 measured ones by 0.5 mm/s on average, and its quadrupole couplings missed 83 measured ones of various elements, three of them Sb's, by 10% in the median."}, "notes": ["The parameters are for atoms at rest. Velocities are for the γ ray of 37.13 keV. The coupling is eQVzz, for the ground level's tabulated quadrupole moment Q of −543 mb (Stone, IAEA, INDC(NDS)-0833, 2021). A site's number counts its element's sites in the structure's order.", "The hyperfine field rests on the calculated magnetic order, leaves out its orbital and dipolar parts, and isn't given as a value. At Sb in Pd₂MnSb it was 15% too large (Phys. Rev. C 13, OSTI 7362589).", "The isomer shift is against InSb, from the density at the nucleus by a straight line that is fitted to the measured shifts of 16 sites. In our tests that line put InSb itself at +0.47 mm/s, and not at zero. How well it ranks similar crystals hasn't been tested.", "Spin–orbit coupling is left out, which can move the gradients at and beside Sb. In our tests it moved some heavy elements' by next to nothing, and Bi's in Bi₂Se₃ by over half.", "The gradients are those of the magnetic state, whose order, uneven filling of the orbitals or slight distortion can give a site a gradient or an asymmetry that the structure's symmetry forbids.", "A range runs over a site's atoms, which the magnetic state makes differ.", "The remaining notes are on the crystal's structure and ground state.", "r²SCAN can give a metal moments that are too large, or that the real one lacks, and can choose the wrong order."], "caution": "The crystal's structure or ground state is in some doubt; see the notes after the results.", "values": {"sites": {"Sb1": {"isomer_shift_mm_per_s": 2.21, "quadrupole_coupling_mm_per_s": {"from": -0.84, "to": -0.8}, "Vzz_1e21_V_per_m2": {"from": 1.83, "to": 1.91}, "asymmetry": {"from": 0.09, "to": 0.47}, "Vzz_axis": "along c (towards a neighbouring Zr)", "contact_hyperfine_field_T": null}, "Sb2": {"isomer_shift_mm_per_s": 2.41, "quadrupole_coupling_mm_per_s": -0.73, "Vzz_1e21_V_per_m2": 1.66, "asymmetry": {"from": 0.01, "to": 0.44}, "Vzz_axis": "along c (towards a neighbouring Sc)", "contact_hyperfine_field_T": null}}, "mean_isomer_shift_mm_per_s": 2.31}, "structure": {"cell": {"a": 4.028, "c": 15.435}, "sites": [["Sc", "2a", 0, 0, 0], ["Zr", "2a", 0, 0, 0.351], ["Ti", "4b", 0, 0.5, 0.1767], ["Sb", "2a", 0, 0, 0.543], ["Sb", "2a", 0, 0, 0.8096]], "relaxed_in": "r²SCAN", "starting_structure": "a calculated one from the Open Quantum Materials Database"}, "ground_state": {"method": "r²SCAN", "program": "dft", "energy_above_hull_meV_per_atom": 0, "magnetic_order": "antiferromagnetic"}, "notes_on_the_results": {"notes": ["At Sb1 the calculation gives a contact hyperfine field of size 0.0 to 6.1 T.", "At Sb2 the calculation gives a contact hyperfine field of size 0.0 to 5.8 T.", "By Löwdin's projections, Sb1's valence shell holds 1.52 s and 3.99 p electrons, of which the p orbital along the axis of Vzz holds 1.33 electrons, and the two across it 1.33 each on average; Sb2's valence shell holds 1.48 s and 3.85 p electrons, of which the p orbital along the axis of Vzz holds 1.31 electrons, and the two across it 1.27 each on average. These counts move charge from anions to cations, so they compare only between sites with like neighbours, and to about 0.03 electron. In our tests an imbalance of under 0.2 electron followed the gradient poorly. In a few test crystals an s electron was worth about −19 mm/s of shift, and a p electron +1.", "The remaining notes are on the crystal's structure and ground state.", "In its magnetic order, a distortion shifts atoms by up to 0.02 Å, which is averaged out in the structure that is given."]}, "run_times": {"this_property": ["r²SCAN single point with electric field gradients, 2 runs (24 atoms, spin-polarised): 5.2 min (288 k-points) and 6.9 min (432 k-points) on 16 vCPUs (AMD EPYC).", "r²SCAN single point (24 atoms, 288 k-points, spin-polarised): 6.3 min on 16 vCPUs (AMD EPYC).", "Together these used 4.9 vCPU-hours."]}}